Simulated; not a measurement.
{"step": "cyclo[C(CH2CH3)(SiH3)CHCHCHCH]* → (EtCp)* + SiH3*", "abbreviations": {"EtCp": "ethylcyclopentadienyl, C7H9"}, "face": "IrSi(011)", "about": "Part of a network of reactions for the thermal atomic layer deposition of IrSi on itself. The slab was cut from the crystal at rev-vdW-DF2's lattice (a = 5.556, b = 3.295, c = 6.265 Å), and is 7.4 Å thick, with its lowest 50% of atoms held and Si outermost. In rev-vdW-DF2 it had the lowest surface energy, by only 1 to 3%, of 38 endings of 9 low-index faces that aren't polar, each in its smallest cell, at chemical potentials midway between those of the film's equilibria with its two neighbouring solids. In rev-vdW-DF2's tests of this slab with Cl, CO and an adatom, a finer k-mesh than the energies' moved an energy of adsorption by up to 0.03 eV (1.6%), and more held layers by 0.07 eV (4.1%), where the percentages are of those energies' mean size.", "method": "Plane-wave PAW DFT in our DFT code. rev-vdW-DF2 made the structures and vibrations, from starts that learned potentials proposed, and r²SCAN+rVV10, optB88-vdW and RPBE are single points on those structures. optB88-vdW is close kin to rev-vdW-DF2, so their agreement shows little, and RPBE has no dispersion, so it binds large fragments too weakly. A star marks what is adsorbed. Each fragment is alone in its cell on a clean face, where a film that grows is crowded and rough. Energies are electronic, with no zero-point energy unless they say so. The slab is Ir48Si48, with its lowest 48 atoms held, in a cell of 1.57 nm² by 27.5 Å, with a dipole correction. Its k-mesh is 2×2 shifted for structures and 2×2 shifted for energies, which are extrapolated from a Gaussian smearing of 0.2 eV. Each energy had a search for lower electronic states. rev-vdW-DF2's also tested for a magnet, and the other methods have spin only where it found one. Wavenumbers are with the slab held still, so by the reduced mass the stretch of a bond to one of its atoms is too low, by up to about half where that atom is much the lighter. Reactants and products are each at their lowest found, and apart, from runs that aren't among those timed here. For a metal complex that any cycle doses, a whole silane, H2, O2, O3 and N2O, that is only among the forms in which it lands from the gas. Free molecules and solids were relaxed in rev-vdW-DF2 too, in cells and meshes of their own, and each method has one cutoff for them and the slab. Atoms count as bonded within 1.22 times the sum of their covalent radii plus 0.1 Å, and hollows of different stacking aren't told apart.", "search": "The learned potential PET-MAD began 18 scans and 40 guesses with the bonds half made, and refined the lowest, which it also tried at 24 other places. Another learned potential climbed from 32 copies of the lowest tops. DFT tried 1 of the lowest paths, and a lower one may exist. Moves between sites and conformers are taken to be faster than the step. One calculator jumped between all these structures, which is the likely cause of any warning on its trajectory's energy.", "known_errors": ["Against 15 barriers of small molecules on Ru, Rh, Ir and NiAl, derived from measurements (three are those of functionals that match molecular beams, one of them RPBE), the mean absolute error was 0.41 eV (46% of the mean size) in rev-vdW-DF2, 0.50 (55%) in r²SCAN+rVV10, 0.35 (39%) in optB88-vdW and 0.16 (18%) in RPBE. On average rev-vdW-DF2 put the 7 from the gas 0.56 eV (77%) too low, the 5 splittings on the surface 0.29 eV (31%) too low and the 3 recombinations 0.28 eV (22%) too high. In rev-vdW-DF2, 29 differences between them of over 0.2 eV (0.87 on average) were 58% off, and 86% had the right sign. So rev-vdW-DF2 missed our pass mark (0.2 eV and 25%, with differences under 50% off and 85% right in sign). RPBE met it. Trends between faces are barely tested. No measured case had a halogen, a precursor or a large ligand, or was on Mo or a silicide.", "A random 162 steps were searched again on PET-MAD alone, about three times as hard and from another seed. In rev-vdW-DF2 its top was over 0.1 eV lower (about 14% of a typical barrier) in 24, and that much higher in 11. Only 10 of the lower ones were converged saddles that lead to the products, and those were at most 0.5 eV lower.", "As a test of the program alone, VASP made r²SCAN+rVV10 single points on the same structures for 1099 steps of smaller fragments without spin. Its barriers differed from our DFT code's by a mean 0.004 eV (0.6% of their mean size), and by at most 0.03."], "outcome": "The top is a saddle that was converged on DFT's forces, with a negative curvature along its mode. DFT relaxations from its two sides gave the structures before and after it. Those could stop at 0.05 eV/Å, so either may be a shelf and no true minimum.", "top_above_the_reactants_eV": {"rev-vdW-DF2": 1.4, "r²SCAN+rVV10": 1.57, "optB88-vdW": 1.29, "RPBE": 0.62, "range": "0.95 eV, 78% of their mean size (0.28 eV without RPBE)"}, "top_above_the_free_molecule_eV": {"rev-vdW-DF2": -0.37, "r²SCAN+rVV10": -0.54, "optB88-vdW": -0.38, "RPBE": 0.5, "range": "1.04 eV, 232% of their mean size (0.17 eV without RPBE)", "signs": "differ, but only by RPBE's"}, "reaction_energy_eV": {"rev-vdW-DF2": -1.09, "r²SCAN+rVV10": -1.32, "optB88-vdW": -0.97, "RPBE": -1.22, "range": "0.35 eV, 30% of their mean size (0.35 eV without RPBE)", "signs": "agree"}, "rates": {"about": "By transition-state theory, at kT/h over the highest in free energy of the top and the two sides, with no tunnelling, diffusion or count of equivalent paths. Where two fragments meet, a constant is per site, and is to be multiplied by both coverages. The adsorbate's atoms vibrate harmonically on a rigid slab, with imaginary modes and those under 50 cm⁻¹ raised to that, which understates the entropy of what is loosely bound.", "°C": [200, 300, 400], "forward": {"rev-vdW-DF2_zero_point_change_to_the_top_eV": -0.01, "rev-vdW-DF2_prefactor_over_the_top_at_300_°C_per_s": "2.2e+14", "log10_rate_constant_per_s": {"rev-vdW-DF2": [-0.5, 2.2, 4.0], "r²SCAN+rVV10": [-2.3, 0.7, 2.8], "optB88-vdW": [0.6, 3.1, 4.8], "RPBE": [7.7, 9.0, 9.8], "range": [10.0, 8.3, 7.0], "range_without_RPBE": [2.9, 2.4, 2.0]}}, "backward": {"rev-vdW-DF2_zero_point_change_to_the_top_eV": 0.03, "rev-vdW-DF2_prefactor_over_the_top_at_300_°C_per_s": "1.5e+14", "log10_rate_constant_per_s": {"rev-vdW-DF2": [-12.7, -8.0, -4.6], "r²SCAN+rVV10": [-16.9, -11.4, -7.6], "optB88-vdW": [-10.4, -6.0, -3.0], "RPBE": [-5.9, -2.3, 0.2], "range": [11.0, 9.1, 7.8], "range_without_RPBE": [6.5, 5.4, 4.6]}}, "from_the_gas": {"about": "Of an ideal gas that is trapped at every collision, and then either leaves or takes this step, on 15 sites a nm².", "collisions_per_site_and_s_at_10_Pa": [7200.0, 6600.0, 6100.0], "log10_chance_per_collision": {"rev-vdW-DF2": [-1.4, -1.9, -2.2], "r²SCAN+rVV10": [-0.1, -0.5, -0.9], "optB88-vdW": [-1.2, -1.8, -2.1], "RPBE": [-10.6, -9.5, -8.7], "range": [10.5, 9.0, 7.8], "range_without_RPBE": [1.3, 1.4, 1.3]}}}, "in_rev-vdW-DF2": {"apart": {"cyclo[C(CH2CH3)(SiH3)CHCHCHCH]*": "C to 1 Si (×2); C to 1 Ir (×2)", "(EtCp)*": "C to 1 Si (×2); C to 1 Ir", "SiH3*": "Si to 2 Ir; H to 1 Ir"}, "along_the_path": {"before": {"eV_against_the_top_on_the_structures_mesh": -0.32, "parting_C8–Si9_Å": 1.92, "bonded": "H to 1 Si"}, "top": {"eV_against_the_top_on_the_structures_mesh": 0.0, "parting_C8–Si9_Å": 1.95, "bonded": "H to 1 Si"}, "after": {"eV_against_the_top_on_the_structures_mesh": -2.42, "parting_C8–Si9_Å": 3.99, "bonded": "Si to 2 Ir; H to 1 Si; C to 1 Si"}}, "at_the_top": {"bonds_to_the_slab_Å": {"H10–Si(s)": [1.67]}, "own_bonds_Å": {"C1–C5": 1.53, "C5–C8": 1.52, "C8–Si9": 1.95, "Si9–H10": 1.64, "Si9–H11": 1.48, "Si9–H12": 1.5, "C8–C13": 1.48, "C13–C15": 1.38, "C15–C17": 1.43, "C8–C19": 1.47, "C17–C19": 1.38}, "bader_charge_e": -0.06, "bader_charges_e": {"C1": 0.04, "C5": 0.07, "C8": -0.56, "Si9": 2.46, "C13": -0.1, "C15": -0.04, "C17": -0.03, "C19": -0.09}, "work_function_eV": {"clean": 4.95, "with_it": 4.34}, "largest_move_of_a_slab_atom_Å": 0.05, "wavenumbers_cm-1": "132i 13i 24 39 67 83 103 119 168 193 206 315 322 382 421 554 582 593 628 717 725 747 759 770 817 855 872 895 913 952 1006 1027 1055 1059 1069 1078 1183 1210 1265 1312 1314 1362 1389 1408 1435 1444 1454 1501 1537 2135 2209 2924 2949 2958 3019 3020 3095 3111 3117 3134", "structure_Å": "C1 0.00 0.00 5.62; H2 1.06 -0.18 5.39; H3 -0.44 -0.95 5.95; H4 -0.04 0.70 6.47; C5 -0.74 0.56 4.40; H6 -1.81 0.70 4.65; H7 -0.71 -0.18 3.58; C8 -0.14 1.87 3.92; Si9 -1.06 2.54 2.33; H10 -0.96 1.05 1.65; H11 -0.44 3.85 2.02; H12 -2.55 2.55 2.43; C13 1.21 1.94 3.34; H14 1.65 1.15 2.72; C15 1.79 3.14 3.67; H16 2.76 3.51 3.33; C17 0.87 3.87 4.50; H18 1.05 4.88 4.89; C19 -0.26 3.12 4.70; H20 -1.14 3.39 5.29; Si(s) -0.71 0.72 0.03"}}, "notes": ["cyclo[C(CH2CH3)(SiH3)CHCHCHCH]* is taken as it lands from the gas, with no full bond from its Si to the slab. A form with one may be much lower, and may be the one in which it lands on another face.", "Past the top further bonds part, to give (EtCp)* + SiH2* + H*, so the path doesn't end at the equation's products, and any backward rate follows only from detailed balance."], "doubts": ["Some of these results are doubtful; see the notes after them."], "notes_on_the_results": {"doubts": ["On PET-MAD the molecule broke as it landed in 21 of 112 tries, so it probably also has a faster way to split than this one."]}, "run_times": ["a search for a fragment's poses with the learned potential PET-MAD (116 atoms): 1,941 s on 16 vCPUs (Intel Xeon).", "a search for a step's saddles with the learned potential PET-MAD (116 atoms): 2,891 s on 16 vCPUs (Intel Xeon).", "rev-vdW-DF2 search for a saddle and its ends in our DFT code, with the learned potential PET-MAD choosing the steps (116 atoms): 1,601 s on 16 vCPUs (Intel Xeon).", "rev-vdW-DF2 relaxation of a slab in our DFT code (96 atoms): 55 s on 16 vCPUs (AMD EPYC).", "rev-vdW-DF2 single point on a slab in our DFT code, with a search for lower electronic states, 3 runs (96 to 116 atoms): 26 to 478 s each on 16 vCPUs (AMD EPYC, Intel Xeon).", "r²SCAN+rVV10 single point on a slab in our DFT code, with a search for lower electronic states, 2 runs (96 to 116 atoms): 161 to 774 s each on 16 vCPUs (AMD EPYC, Intel Xeon).", "optB88-vdW single point on a slab in our DFT code, with a search for lower electronic states, 2 runs (96 to 116 atoms): 31 to 138 s each on 16 vCPUs (AMD EPYC, Intel Xeon).", "RPBE single point on a slab in our DFT code, with a search for lower electronic states, 2 runs (96 to 116 atoms): 26 to 118 s each on 16 vCPUs (AMD EPYC).", "searches for saddles and their ends with a learned potential, and not DFT (116 atoms): 30 s on one shared H100.", "rev-vdW-DF2 force constants of an adsorbate by finite differences in our DFT code, 4 runs (116 atoms): 699 to 1,399 s each on 16 vCPUs (AMD EPYC, Intel Xeon)."]}